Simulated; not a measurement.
{"material": "amorphous SiO₂/largely crystalline HfO₂ with an oxide layer of Dy, at 10.9×10¹⁴ cations/cm²", "family": "thinner and thicker dipole layers between amorphous silica and largely crystalline hafnia", "design": {"dopant": "Dy", "codopant": null, "share": 50, "cations": 12}, "added_cations_1e14_per_cm2": {"Dy": 10.88}, "method": "Learned potentials made this structure. NEP89 quenched the two films, and PET-MAD relaxed them, and then, with every mass set to 25 u, melted the middle of the stack at 5000 K, held it at 3200 K for 4.5 ps, cooled it to 1400 K in 9 ps and then to 100 K, and relaxed it. r²SCAN in our DFT code at 500 eV (PAW, Γ point, dipole correction) then relaxed it for up to 12 steps, towards 0.12 eV/Å. Atoms tagged 0 stayed where the potentials put them, and those tagged 2 moved as one body. The undoped stacks' and crystalline oxides' values were calculated beforehand in our DFT code, with the same PAW files. A threshold shift is the vacuum step of a blank, which is the same stack with a layer of HfO₂, less this stack's. The learned potential is poor for open 4f shells, so it melted Y in place of Dy, and only the DFT relaxation tells the two apart. There Dy is trivalent, with its 4f electrons held in the core, so their levels are left out of the gap. The blank's layer has as many cations as this one. What HSE06 adds to the blank is taken from a blank with eight. No cell was tested for whether bonds still join the silica to the hafnia.", "check_against_measurements": "At this dose the method failed its check. With La, Al and Y, mean shifts from the blank were 0.37 V off, where predicting no shift gives 0.29, though the three came out in the measured order. From the stack with no layer, which wasn't the check's zero, they were 0.20 V off. The measured values were interpolated or scaled from other doses, and the other elements and quantities are unchecked at this one. Measured with Dy alone, in other stacks: about −0.25 V from a 1 nm cap, of which an unknown share reached the interface (Van Elshocht et al., Journal of Vacuum Science and Technology B 27, 209, 2009).", "limits": "There is no silicon channel, gate metal or fixed charge, and the layer was put at the interface by hand. The potentials have no explicit long-range electrostatics. PET-MAD's energies favour large dipoles more than r²SCAN's do, so it probably exaggerates differences between layers. The slab's free faces can set its gap. The melt's height is fixed by an assumed volume for each oxide, which the added thickness mostly repeats.", "note": "This is one small glass. Its step scatters from glass to glass by 0.6 to 1.2 V, depending on the layer, so only the mean of many is a prediction. A state's shares are as our DFT code divides it among the atoms, and another division would give other shares.", "caution": "Some of these results are doubtful; see the notes after them.", "zero_of_the_shifts": "The blank only adds HfO₂ to HfO₂, which should shift nothing, yet its vacuum step lies 0.41 ± 0.05 V from that of the stack with no layer, for an unknown cause. So the zero of these shifts is unsure by about that much, and those from the blank were mostly more negative than the measured ones.", "threshold_shift_of_all_cells_V": {"mean": -0.648, "standard_error": 0.07, "cells": 127, "mean_from_the_stack_with_no_layer": -0.243}, "r2SCAN": {"vacuum_step_hafnia_less_silica_eV": -0.8, "slab_gap_eV": 3.749, "highest_filled_state_shares": {"O": 0.96, "Si": 0.01, "Hf": 0.0, "Dy": 0.03}, "lowest_empty_state_shares": {"O": 0.39, "Si": 0.0, "Hf": 0.61, "Dy": 0.0}, "threshold_shift_V": -1.479, "largest_force_left_eV_per_angstrom": 0.156, "dopants": {"Dy": {"effective_coordination_number": 5.32, "oxygen_bond_angstrom": 2.274, "share_of_its_oxygens_on_Si": 0.48, "share_of_its_oxygens_on_Hf": 0.45}}, "Si_O_Si_bridges": 40, "oxygens_on_one_Si": 16, "O_O_bonds": 0}, "structure_from_the_learned_potentials": {"cell_angstrom": [10.5, 10.5, 31.0], "elements": "O O O Si O O Si O O Si Si Si O O Si Si O Si O Si O Si Si Si O O Si O Si O O O Si Si O O Si O O Si O O Si O O O O O O O O O O Si O Si Si O O Si O O O O O O O O Si O O O O Hf Hf O O O O O O O O Hf Hf O O Hf O O O Hf O O O O Hf Hf O O O O Hf O Hf O O O Hf O Hf Hf O O O O O Hf Hf Hf O O O Hf Hf O O Hf O Hf O O O Hf O Hf O O O O Hf O Hf O Dy O O O O O O Dy O Dy O Dy Dy O O O Dy O O Dy O O O Dy Dy Dy O O Dy Dy", "tags": "011011110011110001000010000011011101011110111101000011001110011110001010212112212221211212111111112222111222212212111221122122111222221121122211111111111111111111111111111111", "positions_angstrom": [[9.99, 1.163, 5.551], [6.948, 1.333, 11.052], [3.47, 7.855, 17.06], [6.334, 0.602, 7.341], [10.113, 8.226, 9.495], [7.054, 3.052, 13.036], [6.504, 2.836, 11.52], [1.655, 0.506, 15.089], [8.33, 4.993, 8.043], [7.31, 4.896, 9.307], [1.156, 2.811, 9.071], [4.599, 8.739, 10.152], [7.574, 7.855, 12.535], [1.048, 3.925, 10.276], [10.016, 8.405, 7.931], [2.273, 7.023, 7.161], [2.165, 5.665, 6.263], [7.54, 6.583, 11.586], [5.89, 4.426, 8.627], [10.462, 2.546, 6.34], [2.137, 4.033, 8.332], [7.879, 7.685, 6.117], [4.466, 5.982, 11.784], [8.198, 4.75, 6.426], [9.816, 9.944, 7.43], [5.176, 10.099, 6.789], [4.969, 8.501, 7.011], [7.59, 0.715, 6.322], [4.5, 2.101, 15.61], [7.3, 6.403, 9.961], [8.616, 7.689, 7.555], [3.387, 5.122, 10.774], [0.04, 6.43, 11.92], [10.015, 9.134, 10.802], [2.608, 6.528, 8.686], [7.436, 3.785, 10.483], [9.007, 10.452, 6.105], [0.793, 5.7, 13.107], [4.02, 5.407, 13.218], [7.119, 10.429, 10.33], [2.044, 1.584, 9.657], [3.49, 7.952, 6.566], [3.198, 6.679, 18.126], [7.794, 0.014, 15.029], [8.572, 9.86, 10.807], [0.542, 2.677, 13.89], [8.546, 9.016, 5.354], [10.285, 8.117, 12.066], [6.987, 0.029, 8.706], [0.841, 7.789, 7.21], [8.214, 6.169, 5.584], [1.482, 3.083, 5.979], [4.307, 7.469, 11.138], [0.997, 1.105, 13.745], [6.249, 7.796, 6.273], [5.566, 3.624, 7.228], [2.04, 5.409, 9.844], [1.698, 6.038, 17.948], [0.7, 10.186, 10.68], [2.477, 4.132, 6.747], [10.492, 2.224, 7.923], [4.906, 3.014, 11.518], [5.921, 9.436, 10.755], [3.343, 9.84, 10.367], [2.875, 7.199, 19.723], [5.664, 2.043, 7.541], [4.088, 3.887, 6.6], [4.992, 8.235, 8.599], [2.133, 0.375, 10.796], [6.736, 4.058, 6.18], [0.982, 6.37, 10.599], [9.41, 3.754, 5.996], [3.559, 0.44, 23.632], [9.111, 0.448, 21.519], [2.147, 5.697, 24.117], [9.564, 5.747, 17.191], [0.198, 7.555, 19.816], [8.768, 2.198, 25.597], [8.77, 9.194, 25.598], [2.333, 5.761, 21.91], [1.032, 0.447, 23.832], [6.283, 3.948, 23.832], [0.71, 9.198, 25.644], [5.295, 3.742, 17.803], [10.063, 0.446, 25.224], [7.866, 0.434, 19.845], [6.529, 2.158, 18.267], [2.148, 9.197, 24.118], [6.933, 5.007, 17.931], [8.768, 5.698, 25.599], [10.268, 9.181, 21.742], [9.1, 4.034, 21.556], [2.381, 2.209, 21.984], [2.696, 9.192, 21.752], [7.726, 5.734, 21.982], [4.929, 2.217, 21.804], [3.776, 7.268, 21.564], [6.447, 2.047, 20.342], [8.811, 7.441, 23.64], [3.518, 9.194, 25.59], [8.811, 0.442, 23.641], [0.709, 2.198, 25.645], [1.205, 9.381, 20.11], [5.376, 7.804, 20.562], [1.164, 5.691, 20.106], [6.284, 0.449, 23.832], [3.558, 3.944, 23.634], [1.03, 3.947, 23.829], [4.811, 7.447, 25.219], [8.99, 8.9, 17.288], [7.399, 9.198, 24.125], [2.146, 2.198, 24.117], [0.713, 2.293, 18.135], [5.957, 2.197, 25.646], [4.862, 5.567, 21.734], [5.334, 0.154, 20.43], [7.665, 2.058, 22.013], [4.811, 0.446, 25.218], [10.063, 3.946, 25.223], [1.066, 2.317, 20.08], [2.396, 3.97, 20.027], [1.033, 7.446, 23.831], [6.284, 7.448, 23.834], [3.77, 3.884, 21.498], [4.811, 3.946, 25.218], [5.958, 5.696, 25.646], [10.237, 5.779, 21.646], [6.672, 9.174, 19.942], [8.866, 2.168, 16.507], [7.398, 2.198, 24.124], [3.516, 2.195, 25.588], [3.518, 5.698, 25.589], [0.711, 5.696, 25.644], [10.063, 7.446, 25.223], [10.17, 2.298, 21.642], [9.134, 7.492, 21.452], [3.56, 7.442, 23.633], [5.698, 3.293, 15.757], [7.684, 9.179, 21.874], [8.808, 3.945, 23.641], [7.398, 5.698, 24.126], [5.958, 9.199, 25.645], [3.687, 0.618, 21.507], [0.019, 0.46, 20.04], [6.422, 5.677, 20.197], [1.391, 9.493, 18.122], [6.134, 5.75, 12.058], [2.102, 1.066, 12.315], [10.094, 0.314, 13.419], [7.895, 7.417, 19.764], [3.662, 2.541, 14.329], [10.316, 5.267, 14.997], [6.402, 7.096, 15.521], [2.006, 0.934, 17.185], [2.546, 0.73, 19.849], [0.338, 7.812, 17.189], [5.131, 8.826, 16.082], [8.418, 4.477, 14.769], [5.155, 3.692, 19.872], [10.34, 4.137, 19.788], [8.9, 3.767, 17.982], [3.734, 2.484, 17.061], [9.01, 5.849, 11.779], [3.029, 3.415, 12.556], [7.792, 3.746, 20.088], [4.391, 5.602, 18.164], [6.342, 9.055, 17.903], [7.892, 0.34, 17.18], [7.733, 7.053, 17.264], [8.672, 2.089, 14.337], [4.85, 0.521, 15.784], [10.103, 7.461, 15.098], [6.368, 4.92, 14.317], [8.915, 8.933, 13.982]]}, "structure_after_r2SCAN": {"cell_angstrom": [10.5, 10.5, 31.0], "elements": "O O O Si O O Si O O Si Si Si O O Si Si O Si O Si O Si Si Si O O Si O Si O O O Si Si O O Si O O Si O O Si O O O O O O O O O O Si O Si Si O O Si O O O O O O O O Si O O O O Hf Hf O O O O O O O O Hf Hf O O Hf O O O Hf O O O O Hf Hf O O O O Hf O Hf O O O Hf O Hf Hf O O O O O Hf Hf Hf O O O Hf Hf O O Hf O Hf O O O Hf O Hf O O O O Hf O Hf O Dy O O O O O O Dy O Dy O Dy Dy O O O Dy O O Dy O O O Dy Dy Dy O O Dy Dy", "tags": "011011110011110001000010000011011101011110111101000011001110011110001010212112212221211212111111112222111222212212111221122122111222221121122211111111111111111111111111111111", "positions_angstrom": [[9.99, 1.163, 5.551], [6.985, 1.281, 11.048], [3.956, 7.67, 16.559], [6.334, 0.602, 7.341], [10.087, 8.143, 9.473], [7.026, 3.052, 12.873], [6.463, 2.796, 11.383], [1.608, 0.232, 14.698], [8.33, 4.993, 8.043], [7.31, 4.896, 9.307], [1.196, 2.696, 9.051], [4.619, 8.702, 10.147], [7.64, 7.872, 12.394], [1.21, 3.661, 10.352], [10.016, 8.405, 7.931], [2.273, 7.023, 7.161], [2.165, 5.665, 6.263], [7.577, 6.546, 11.559], [5.89, 4.426, 8.627], [10.462, 2.546, 6.34], [2.137, 4.033, 8.332], [7.879, 7.685, 6.117], [4.493, 5.934, 11.737], [8.198, 4.75, 6.426], [9.816, 9.944, 7.43], [5.176, 10.099, 6.789], [4.969, 8.501, 7.011], [7.59, 0.715, 6.322], [4.442, 1.971, 15.216], [7.364, 6.395, 9.942], [8.616, 7.689, 7.555], [3.399, 5.134, 10.692], [0.073, 6.246, 11.786], [10.016, 9.037, 10.786], [2.608, 6.528, 8.686], [7.463, 3.726, 10.403], [9.007, 10.452, 6.105], [0.987, 5.33, 12.726], [4.044, 5.302, 13.132], [7.14, 10.378, 10.317], [2.087, 1.399, 9.414], [3.49, 7.952, 6.566], [3.54, 6.522, 17.599], [7.552, -0.31, 14.862], [8.595, 9.801, 10.742], [0.398, 2.518, 13.665], [8.546, 9.016, 5.354], [10.375, 7.939, 11.966], [6.987, 0.029, 8.706], [0.841, 7.789, 7.21], [8.214, 6.169, 5.584], [1.482, 3.083, 5.979], [4.338, 7.442, 11.144], [0.892, 0.96, 13.48], [6.249, 7.796, 6.273], [5.566, 3.624, 7.228], [2.067, 5.327, 9.741], [2.084, 5.788, 17.326], [0.707, 10.07, 10.568], [2.477, 4.132, 6.747], [10.492, 2.224, 7.923], [4.876, 2.98, 11.318], [5.921, 9.418, 10.756], [3.351, 9.761, 10.305], [3.052, 7.069, 19.149], [5.664, 2.043, 7.541], [4.088, 3.887, 6.6], [4.992, 8.235, 8.599], [2.123, 0.285, 10.643], [6.736, 4.058, 6.18], [0.786, 6.114, 10.322], [9.41, 3.754, 5.996], [3.795, 0.107, 23.03], [9.38, 0.108, 20.931], [2.383, 5.364, 23.515], [9.86, 5.474, 16.795], [0.378, 7.19, 19.19], [9.004, 1.865, 24.994], [9.006, 8.861, 24.996], [2.535, 5.43, 21.264], [1.268, 0.114, 23.23], [6.519, 3.615, 23.23], [0.946, 8.865, 25.042], [5.441, 3.466, 17.359], [10.3, 0.113, 24.622], [8.096, 0.119, 19.293], [6.71, 1.886, 17.746], [2.384, 8.864, 23.515], [7.098, 4.754, 17.316], [9.005, 5.365, 24.997], [10.505, 8.815, 21.15], [9.329, 3.686, 20.942], [2.595, 1.869, 21.373], [2.903, 8.869, 21.215], [7.966, 5.415, 21.387], [5.128, 1.885, 21.241], [3.956, 6.94, 20.98], [6.65, 1.733, 19.807], [9.047, 7.108, 23.037], [3.754, 8.861, 24.988], [9.048, 0.109, 23.039], [0.945, 1.865, 25.043], [1.45, 8.976, 19.516], [5.584, 7.486, 20.031], [1.374, 5.32, 19.431], [6.52, 0.116, 23.229], [3.794, 3.611, 23.032], [1.266, 3.614, 23.227], [5.047, 7.114, 24.617], [9.302, 8.597, 16.413], [7.635, 8.865, 23.522], [2.382, 1.865, 23.514], [1.032, 1.827, 17.52], [6.193, 1.864, 25.043], [5.054, 5.253, 21.174], [5.548, -0.153, 19.864], [7.907, 1.745, 21.422], [5.047, 0.113, 24.615], [10.3, 3.613, 24.621], [1.296, 1.951, 19.421], [2.615, 3.627, 19.407], [1.269, 7.113, 23.229], [6.52, 7.115, 23.232], [3.962, 3.566, 20.912], [5.047, 3.613, 24.616], [6.194, 5.363, 25.044], [10.474, 5.414, 21.006], [6.867, 8.861, 19.471], [9.06, 1.802, 16.093], [7.634, 1.865, 23.522], [3.752, 1.862, 24.985], [3.754, 5.365, 24.986], [0.947, 5.363, 25.041], [10.299, 7.113, 24.621], [10.394, 1.95, 21.009], [9.379, 7.128, 20.853], [3.796, 7.109, 23.03], [5.744, 3.018, 15.302], [7.92, 8.854, 21.305], [9.044, 3.612, 23.039], [7.634, 5.364, 23.524], [6.194, 8.866, 25.043], [3.887, 0.286, 20.919], [0.244, 0.068, 19.426], [6.6, 5.39, 19.643], [1.613, 9.071, 17.542], [6.165, 5.723, 11.994], [2.016, 1.051, 12.1], [9.976, 0.149, 13.19], [8.109, 7.115, 19.184], [3.476, 2.493, 14.074], [10.459, 4.763, 14.604], [6.816, 6.987, 15.044], [2.389, 0.44, 16.679], [2.785, 0.339, 19.241], [0.642, 7.392, 16.551], [5.61, 8.836, 15.536], [8.48, 4.123, 14.737], [5.388, 3.395, 19.385], [10.555, 3.766, 19.139], [8.967, 3.514, 17.399], [3.84, 2.336, 16.733], [9.0, 5.731, 11.856], [2.894, 3.435, 12.309], [7.988, 3.456, 19.502], [4.683, 5.408, 17.843], [6.715, 8.82, 17.434], [8.303, 0.009, 16.919], [8.009, 6.798, 16.834], [8.529, 1.829, 14.045], [4.601, 0.353, 15.351], [10.316, 6.957, 14.56], [6.491, 4.807, 14.18], [8.998, 8.64, 13.975]]}, "notes_on_the_results": {"known_limit": "Where our DFT code holds a lanthanide's 4f shell in the core, it uses pslibrary's PAW files with an added f projector. That projector was set by agreement with VASP, so a repeat in VASP isn't wholly independent. "}, "run_times": ["melt and quench of 2 cells with the learned potential PET-MAD, 64 runs (174 atoms): 2,479 to 5,408 s each on 4 vCPUs (AMD EPYC, Intel Xeon).", "r²SCAN relaxation in our DFT code, 127 runs (174 atoms): 151 to 1,354 s each on 16 vCPUs (AMD EPYC, Intel Xeon).", "HSE06 single point in our DFT code, 4 runs (174 atoms): 646 to 1,273 s each on 16 vCPUs (AMD EPYC, Intel Xeon)."]}